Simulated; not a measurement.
{"material": "amorphous Si₈₇N₁₃ at 2.238 g/cm³", "family": "covalent amorphous films", "design": {"base": "Si", "second": "N", "second_percent": 13, "third": null, "third_percent": 0, "fourth": null, "fourth_percent": 0, "packing": 92}, "nominal_atomic_percent": {"N": 13.0, "Si": 87.0}, "method": "One cell of this glass, which learned potentials quenched from the melt and DFT then relaxed. One cell's values scatter about the glass's. Springs hindered gas molecules from forming while it was hot, and where there is Si they also hinder any O from bonding to C or H. The density is an input. So fast a quench leaves far more dangling bonds than a real film has, and the composition may really crystallise or unmix. VASP then calculated the cells in r²SCAN+rVV10 at one k-point, without spin. A cell counts as relaxed if no force is over 0.15 eV/Å. A learned potential proposes how the ions follow a strain or a field, and directions in which it slides are pinned. That can leave one cell's modulus a fifth too high. The moduli are Voigt's averages, an upper bound. Neighbours are counted within 0.4 Å of the sum of their covalent radii but not across four-membered rings, and their means are over the atoms other than hydrogen. The mean bond length averages each kind of bond's median, and leaves out bonds to hydrogen. The formation energy is from the elements' crystals and molecules, whose runs had their own cutoff and k-meshes, with no correction. The electrons' responses are plain r²SCAN's. The spectrum is of independent electrons on a finer mesh, with the empty bands raised by HSE06's shift. The index is at 633 nm, from ε∞ in a finite field, with that spectrum's dispersion. A defect's absorption can pull a cell's index below √ε∞.", "check_against_measurements": {"summary": "Against measurements on deposited films, at their measured densities, this method's mean error, and its root-mean-square error in a change, were: Young's modulus 15% high and 31% (9 cases, and 4 with no value); index 31% high and 76% (10 cases, and 7 with no value); dielectric constant κ 4% low and 23% (13 cases, and 1 with no value). Over amorphous materials of all sorts, they were 1% high and 2% for 50 bond lengths, and 1% high and 13% for 53 coordination numbers. The index did no better than predicting no change. No formation energy or thermal conductivity was compared.", "properties": {"Young's modulus": {"bar": "missed, with an error in a change of 31%, against a bar of 22% and 143% for predicting no change", "least_change_taken_as_resolved": "37%"}, "dielectric constant κ": {"bar": "missed, with an error in a change of 23%, against a bar of 15% and 40% for predicting no change", "least_change_taken_as_resolved": "27%"}, "mean bond length": {"bar": "missed, with an error in a change of 2.7% among films, against a bar of 2% and 22% for predicting no change", "least_change_taken_as_resolved": "4%"}, "mean coordination number": {"bar": "missed, with an error in a change of 13% (15% among films), against a bar of 10% and 69% for predicting no change", "least_change_taken_as_resolved": "17%"}}, "failed": {"refractive index": "an error in a change of 76%, against a bar of 3.5% and 18% for predicting no change"}}, "atoms_in_the_cell": {"N": 14, "Si": 90}, "density_g_per_cm3": 2.238, "youngs_modulus_gpa": 110.556, "mean_coordination": 3.865, "mean_bond_length_angstrom": 2.258, "formation_energy_ev_per_atom": 0.051, "pressure_gpa": -3.064, "bulk_modulus_gpa": 67.3, "shear_modulus_gpa": 45.08, "hse06_gap_between_levels_at_gamma_ev": 0.195, "failures": ["It gave no response to a field. Its gap in r²SCAN is under 0.25 eV, which is too narrow for a finite field."], "structure_from_the_learned_potential": {"cubic_cell_side_angstrom": 12.643, "positions_angstrom": {"N": [[10.023, 5.796, 5.492], [10.362, 10.025, 0.516], [0.993, 1.26, 2.304], [0.132, 6.835, 6.074], [3.689, 9.233, 8.494], [8.808, 7.695, 3.873], [10.121, 9.976, 3.192], [7.732, 10.672, 1.618], [8.422, 10.124, 5.481], [7.792, 5.056, 4.037], [2.942, 12.063, 1.5], [12.272, 10.974, 4.694], [10.772, 8.635, 5.624], [12.491, 11.326, 1.946]], "Si": [[12.085, 10.333, 0.597], [6.11, 1.012, 2.069], [2.211, 4.688, 7.59], [10.409, 5.762, 0.98], [0.421, 3.183, 8.149], [11.973, 4.41, 9.835], [6.224, 1.073, 7.821], [6.709, 8.144, 12.271], [3.255, 9.177, 6.776], [8.375, 3.461, 4.482], [7.244, 11.768, 8.406], [4.517, 8.844, 11.762], [4.744, 6.044, 0.373], [10.084, 0.794, 6.208], [9.454, 2.552, 2.62], [6.846, 11.379, 10.651], [0.032, 3.73, 4.352], [1.049, 1.655, 3.988], [0.808, 0.581, 11.675], [6.494, 2.066, 4.225], [8.712, 4.586, 8.321], [12.142, 6.673, 12.188], [1.084, 5.096, 11.277], [4.081, 7.848, 9.572], [7.962, 8.217, 8.493], [0.599, 7.919, 9.017], [8.476, 6.365, 4.897], [6.79, 6.907, 6.538], [11.024, 7.011, 6.26], [9.77, 4.189, 6.25], [2.228, 6.272, 9.456], [9.53, 0.274, 3.494], [5.648, 2.575, 0.427], [9.772, 6.759, 8.359], [11.586, 2.738, 6.278], [1.097, 11.939, 4.658], [4.376, 2.69, 5.073], [6.423, 7.133, 1.832], [10.648, 11.399, 7.402], [4.012, 4.03, 1.283], [9.559, 1.344, 10.144], [0.793, 1.121, 9.27], [2.658, 12.618, 8.34], [4.321, 3.551, 7.372], [4.277, 4.525, 3.544], [3.058, 12.554, 12.417], [9.518, 9.106, 4.563], [6.639, 5.978, 11.481], [3.955, 1.977, 11.459], [1.122, 9.647, 10.455], [8.04, 9.352, 10.721], [4.063, 0.216, 4.796], [11.296, 11.258, 3.288], [4.424, 12.115, 2.554], [1.383, 12.167, 2.343], [6.581, 4.96, 2.794], [4.535, 11.101, 11.247], [2.75, 11.538, 6.223], [3.14, 6.487, 4.29], [1.254, 5.586, 5.539], [0.517, 2.216, 0.896], [8.53, 10.233, 7.246], [8.564, 12.571, 11.783], [8.722, 4.827, 12.144], [6.231, 0.285, 5.657], [9.198, 9.674, 1.725], [7.706, 11.485, 4.618], [0.911, 8.338, 6.753], [4.798, 7.773, 5.52], [9.742, 3.691, 10.293], [7.703, 3.51, 1.143], [0.902, 8.534, 12.562], [4.257, 1.691, 8.944], [3.094, 7.894, 0.704], [11.356, 0.022, 9.253], [6.353, 4.946, 7.785], [8.107, 12.427, 1.493], [6.375, 10.621, 2.824], [8.521, 1.165, 8.057], [5.354, 8.578, 3.361], [3.04, 8.5, 2.963], [11.472, 3.722, 2.108], [11.928, 9.908, 6.052], [6.133, 6.693, 9.295], [8.823, 7.405, 2.122], [9.901, 10.611, 11.568], [11.461, 6.723, 9.91], [12.154, 11.267, 10.998], [2.266, 3.447, 12.486], [3.104, 10.585, 9.5]]}}, "structure_relaxed_by_dft": {"cubic_cell_side_angstrom": 12.643, "positions_angstrom": {"N": [[10.006, 5.801, 5.5], [10.331, 10.089, 0.537], [0.98, 1.261, 2.332], [0.125, 6.865, 6.065], [3.714, 9.241, 8.515], [8.826, 7.683, 3.866], [10.133, 9.951, 3.191], [7.705, 10.626, 1.626], [8.449, 10.157, 5.462], [7.819, 5.032, 4.01], [2.937, 12.087, 1.502], [12.261, 11.006, 4.685], [10.769, 8.651, 5.645], [12.475, 11.332, 1.951]], "Si": [[12.057, 10.355, 0.588], [6.099, 0.989, 2.076], [2.204, 4.704, 7.582], [10.428, 5.774, 0.965], [0.416, 3.199, 8.133], [11.992, 4.42, 9.845], [6.203, 1.082, 7.829], [6.735, 8.166, 12.273], [3.263, 9.17, 6.798], [8.417, 3.439, 4.469], [7.246, 11.775, 8.399], [4.507, 8.801, 11.781], [4.744, 6.047, 0.41], [10.04, 0.794, 6.251], [9.479, 2.525, 2.608], [6.847, 11.355, 10.642], [0.039, 3.76, 4.361], [1.067, 1.686, 4.014], [0.814, 0.571, 11.656], [6.505, 2.065, 4.219], [8.723, 4.596, 8.333], [12.141, 6.699, 12.161], [1.105, 5.125, 11.28], [4.102, 7.845, 9.59], [7.922, 8.199, 8.443], [0.627, 7.936, 9.018], [8.45, 6.355, 4.883], [6.806, 6.904, 6.499], [11.013, 7.019, 6.269], [9.767, 4.183, 6.266], [2.252, 6.279, 9.452], [9.493, 0.243, 3.366], [5.635, 2.568, 0.449], [9.756, 6.77, 8.361], [11.583, 2.724, 6.289], [1.112, 11.92, 4.659], [4.366, 2.688, 5.066], [6.406, 7.109, 1.842], [10.625, 11.397, 7.425], [4.0, 4.024, 1.306], [9.536, 1.355, 10.149], [0.758, 1.117, 9.238], [2.627, 12.603, 8.348], [4.313, 3.553, 7.368], [4.282, 4.524, 3.547], [3.077, 12.551, 12.41], [9.521, 9.099, 4.564], [6.66, 5.987, 11.517], [3.971, 1.981, 11.451], [1.121, 9.67, 10.466], [8.061, 9.326, 10.694], [4.095, 0.213, 4.801], [11.265, 11.27, 3.276], [4.425, 12.081, 2.561], [1.371, 12.168, 2.338], [6.589, 4.947, 2.789], [4.559, 11.067, 11.281], [2.755, 11.532, 6.23], [3.166, 6.491, 4.297], [1.261, 5.616, 5.546], [0.526, 2.216, 0.895], [8.528, 10.223, 7.238], [8.525, 12.591, 11.766], [8.728, 4.825, 12.165], [6.269, 0.289, 5.659], [9.187, 9.661, 1.737], [7.737, 11.519, 4.602], [0.913, 8.363, 6.752], [4.816, 7.762, 5.551], [9.757, 3.699, 10.31], [7.708, 3.481, 1.148], [0.902, 8.568, 12.565], [4.223, 1.692, 8.934], [3.06, 7.822, 0.67], [11.327, 0.028, 9.25], [6.369, 4.957, 7.777], [8.083, 12.388, 1.461], [6.366, 10.583, 2.845], [8.486, 1.192, 8.082], [5.371, 8.537, 3.404], [3.081, 8.467, 2.925], [11.46, 3.729, 2.085], [11.917, 9.945, 6.069], [6.161, 6.695, 9.32], [8.827, 7.391, 2.12], [9.875, 10.65, 11.58], [11.474, 6.731, 9.874], [12.133, 11.262, 10.988], [2.286, 3.452, 12.471], [3.113, 10.593, 9.526]]}}, "run_times": ["melt and quenches on learned NEPs in LAMMPS, and an anneal on PET-MAD-S 1.6, 6 runs (97 to 104 atoms): 3,651 to 6,243 s each on 4 vCPUs (AMD EPYC).", "r²SCAN+rVV10 relaxation in VASP, 6 runs (97 to 104 atoms): 438 to 868 s each on 16 vCPUs (AMD EPYC, Intel Xeon).", "r²SCAN response to a field in VASP, with no result, 2 runs: 102 to 119 s each on 16 vCPUs (AMD EPYC).", "r²SCAN+rVV10 elastic constants in VASP, 6 runs (97 to 104 atoms): 731 to 1,958 s each on 16 vCPUs (AMD EPYC, Intel Xeon).", "HSE06 levels in VASP, 4 runs (97 to 104 atoms): 106 to 220 s each on 16 vCPUs (AMD EPYC).", "r²SCAN optical spectrum in VASP, 4 runs (97 to 104 atoms): 486 to 1,185 s each on 16 vCPUs (AMD EPYC, Intel Xeon).", "r²SCAN response to a field in VASP, 2 runs (97 to 104 atoms): 1,059 to 2,690 s each on 16 vCPUs (AMD EPYC, Intel Xeon).", "r²SCAN+rVV10 force constants in VASP, 2 runs (97 to 104 atoms): 1,001 to 1,068 s each on 16 vCPUs (AMD EPYC)."]}